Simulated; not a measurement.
{"formula": "CeMgSn2", "space_group": "I-42m", "property": "magnetic ground state among collinear orders", "method": {"name": "r²SCAN", "program": "dft", "known_error": "On compounds of Ce, Yb and the actinides in our tests, it told rightly whether a magnet has a net moment or is an antiferromagnet in 29 of 41, and gave moments to 30 of 43 that have no magnetic order."}, "notes": ["The moments are spins alone, and a site's is that within a sphere whose radius is about 0.4 of its atom's shortest bond.", "A label such as Ce1 counts that element's sites, in the structure's order.", "The values with spin–orbit coupling rest on a further run, with no atom moved and the spins started along c. All the others leave it out. A small change in Ce's spin doesn't show that the coupling matters little.", "The polarisation is averaged over about 0.1 eV.", "r²SCAN leaves the 4f electron of trivalent Ce at the Fermi level, which can make an insulator a metal. A partly filled 4f shell has several states in r²SCAN, and a calculation can end in one that is up to 0.1 eV per atom above the lowest.", "r²SCAN can give a metal moments that are too large, or that the real one lacks, and can choose the wrong order.", "The moment on Ce is the spin alone, without the orbital moment, which opposes the spin and is usually larger."], "caution": "Some of these results are doubtful; see the notes after them.", "structure": {"cell": {"a": 8.307, "c": 12.385}, "sites": [["Ce", "4d", 0, 0.5, 0.25], ["Ce", "4e", 0, 0, 0.1581], ["Mg", "8i", 0.1671, 0.1671, 0.3954], ["Sn", "8f", 0.3228, 0, 0], ["Sn", "8i", 0.1924, 0.1924, 0.6555]], "relaxed_in": "r²SCAN", "starting_structure": "a calculated one from the Open Quantum Materials Database"}, "values": {"magnetic_order": "ferromagnetic", "kind_of_order_is_decided_in_this_method": false, "net_moment_μB_per_formula_unit": 1.01, "magnetisation_T": 0.11, "site_moments_μB": {"Ce1": 0.97, "Ce2": 1.0}, "spin_polarisation_at_fermi_level_percent": 41, "with_spin_orbit": {"sizes_of_spin_moments_μB": {"Ce": 0.92}, "net_spin_moment_μB_per_formula_unit": 0.95}, "without_it_on_the_same_k_points": {"sizes_of_spin_moments_μB": {"Ce": 0.96}, "net_spin_moment_μB_per_formula_unit": 0.99}, "list_of_orders": [{"order": "spins opposed in none of the Ce2–Ce2 pairs at 3.92 Å, all of the Ce1–Ce2 pairs at 4.31 Å and none of the Ce1–Ce1 pairs at 5.87 Å", "energy_meV_per_magnetic_atom": -47}, {"order": "spins opposed in all of the Ce2–Ce2 pairs at 3.92 Å, half of the Ce1–Ce2 pairs at 4.31 Å and all of the Ce1–Ce1 pairs at 5.87 Å", "energy_meV_per_magnetic_atom": -47}, {"order": "parallel spins", "energy_meV_per_magnetic_atom": 0}]}, "ground_state": {"method": "r²SCAN", "program": "dft", "energy_above_hull_meV_per_atom": 8}, "notes_on_the_results": {"notes": ["By their coarse meshes of k-points, the list's energies can be several meV off.", "The magnetic order is undecided, since the states that were compared may fill their orbitals differently. The values are for the one that ends lowest.", "This is the lowest state found from 17 collinear starts. The list's distances and energies, per Ce, are from rougher runs with fewer k-points, on the structure relaxed from parallel spins. With the two compared states relaxed and with the full k-points, the best other state lies 58 meV per Ce higher. The list leaves out further states, from +2.9 up.", "The rougher runs and the final ones disagree by far more than their k-points explain, so they probably reached different fillings of the orbitals. So the differences from parallel spins in the list aren't couplings of the spins, and the order is in doubt.", "Spin–orbit coupling takes the ground state's density of states at the Fermi level from 0.23 to 0.93 per eV per atom. So large a change may come from a sharp peak, and is then unreliable."]}}